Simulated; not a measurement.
{"series": "Co in place of Al at the grain boundaries of RuAl (CsCl type)", "what_changes": "the boundary", "about": "These values are gathered from the members' own records, and the series may have further members that aren't given here. A pair of members is compared in the methods that have both. The methods disagree on it if two put it in opposite orders, each by more than any stated margin, and it's otherwise too close to tell if one is within that margin. Signs are counted likewise. A percentage is null where the mean size is within the margin. Agreement between methods doesn't show that they're right.", "quantities": [{"quantity": "segregation energy, in eV: the guest's lowest form at the boundary less its lowest in the bulk, so negative where it's bound", "methods_and_checks": ["r²SCAN relaxations, from a learned potential's search, with the other methods as single points on those structures, scaled to their own lattices. They're at 0 K, with one guest in a small periodic cell. A guest is kept to its named sort of site, in the bulk too, though it may prefer another. In our tests on 6 cases in conducting compounds, twice the area moved the lowest segregation energy by 0.03 eV on average (3% of the mean size, and at most 0.05 eV), and the change in the work of separation by 0.02 eV on average (2% of the mean size, and at most 0.03 eV). Harder searches on other potentials found a form over 0.05 eV lower, in the bulk or at the boundary, in 1 of 20 random cases, and on the faces in 1 of 20. The wider cells were of NiAl, RuAl and TiN, the searches were in those, ZrN and TaN, and neither had a silicide or an antisite. Too few measurements could be compared to pass or fail our segregation energies in conducting compounds. Against the only one, a loosely measured free energy in NiAl, r²SCAN bound the guest too strongly, by 438% of the measured size."], "members": [{"member": "Σ3 (112)[1-10] symmetric tilt boundary", "note": "In r²SCAN, at the boundary, the cell without the guest is magnetic, which may be an artefact.", "r²SCAN": -0.18, "PBEsol": -0.55, "RPBE": -0.45}, {"member": "Σ5 (210)[001] symmetric tilt boundary", "r²SCAN": -0.08, "PBEsol": -0.3, "RPBE": -0.25}, {"member": "Σ5 (310)[001] symmetric tilt boundary", "r²SCAN": -0.24, "PBEsol": -0.41, "RPBE": -0.44}, {"member": "Σ7 (321)[-111] symmetric tilt boundary", "r²SCAN": -0.22, "PBEsol": -0.56, "RPBE": -0.44}, {"member": "Σ3 (111)[1-10] symmetric tilt boundary", "r²SCAN": -0.19, "PBEsol": -0.24, "RPBE": -0.21}, {"member": "Σ9 (221)[1-10] symmetric tilt boundary", "r²SCAN": -0.19, "PBEsol": -0.54, "RPBE": -0.44}], "agreement": {"margin": 0.05, "PBEsol against r²SCAN": {"on_each_member's_sign": {"agree": 6, "disagree": 0}, "on_each_pair's_order": {"agree": 4, "disagree": 2, "too_close_to_tell": 9}, "mean_difference": -0.25, "mean_absolute_difference_as_percent_of_the_mean_size": 136.4, "mean_absolute_difference_in_changes_between_members_as_percent_of_their_mean_size": 245.7}, "RPBE against r²SCAN": {"on_each_member's_sign": {"agree": 6, "disagree": 0}, "on_each_pair's_order": {"agree": 4, "disagree": 0, "too_close_to_tell": 11}, "mean_difference": -0.188, "mean_absolute_difference_as_percent_of_the_mean_size": 102.7, "mean_absolute_difference_in_changes_between_members_as_percent_of_their_mean_size": 164.1}}}, {"quantity": "change in the ideal work of separation, in eV for each guest, when the boundary is parted into two free faces, with the guest in its lowest form on or just under either face", "methods_and_checks": ["r²SCAN relaxations, from a learned potential's search, with the other methods as single points on those structures, scaled to their own lattices. They're at 0 K, with one guest in a small periodic cell. A guest is kept to its named sort of site, in the bulk too, though it may prefer another. In our tests on 6 cases in conducting compounds, twice the area moved the lowest segregation energy by 0.03 eV on average (3% of the mean size, and at most 0.05 eV), and the change in the work of separation by 0.02 eV on average (2% of the mean size, and at most 0.03 eV). Harder searches on other potentials found a form over 0.05 eV lower, in the bulk or at the boundary, in 1 of 20 random cases, and on the faces in 1 of 20. The wider cells were of NiAl, RuAl and TiN, the searches were in those, ZrN and TaN, and neither had a silicide or an antisite. Too few measurements could be compared to pass or fail our changes to cohesion in conducting compounds. r²SCAN had the right sign for 0 of 2 guests that mechanical tests find to strengthen NiAl's boundaries, or for 2 of 2 with the guest left where the cut finds it. No other compound was checked."], "members": [{"member": "Σ3 (112)[1-10] symmetric tilt boundary", "note": "In r²SCAN, at the boundary, the cell without the guest is magnetic, which may be an artefact. In r²SCAN, on the faces, the cell without the guest is magnetic, which may be an artefact.", "r²SCAN": 0.0, "PBEsol": 0.38, "RPBE": 0.21}, {"member": "Σ5 (210)[001] symmetric tilt boundary", "note": "In r²SCAN, on the faces, the cell without the guest is magnetic, which may be an artefact.", "r²SCAN": -0.04, "PBEsol": 0.29, "RPBE": 0.07}, {"member": "Σ5 (310)[001] symmetric tilt boundary", "note": "In r²SCAN, PBEsol and RPBE, on the faces, the cell without the guest is magnetic, which may be an artefact.", "r²SCAN": 0.24, "PBEsol": 0.45, "RPBE": 0.28}, {"member": "Σ7 (321)[-111] symmetric tilt boundary", "note": "In r²SCAN, on the faces, the cell without the guest is magnetic, which may be an artefact.", "r²SCAN": 0.15, "PBEsol": 0.49, "RPBE": 0.24}, {"member": "Σ3 (111)[1-10] symmetric tilt boundary", "r²SCAN": -0.38, "PBEsol": -0.37, "RPBE": -0.56}, {"member": "Σ9 (221)[1-10] symmetric tilt boundary", "r²SCAN": 0.09, "PBEsol": 0.33, "RPBE": 0.15}], "agreement": {"margin": 0.05, "PBEsol against r²SCAN": {"on_each_member's_sign": {"agree": 4, "disagree": 0, "too_close_to_tell": 2}, "on_each_pair's_order": {"agree": 11, "disagree": 0, "too_close_to_tell": 4}, "mean_difference": 0.252, "mean_absolute_difference_as_percent_of_the_mean_size": 167.8, "mean_absolute_difference_in_changes_between_members_as_percent_of_their_mean_size": 62.0}, "RPBE against r²SCAN": {"on_each_member's_sign": {"agree": 4, "disagree": 0, "too_close_to_tell": 2}, "on_each_pair's_order": {"agree": 11, "disagree": 1, "too_close_to_tell": 3}, "mean_difference": 0.055, "mean_absolute_difference_as_percent_of_the_mean_size": 76.7, "mean_absolute_difference_in_changes_between_members_as_percent_of_their_mean_size": 58.2}}}]}